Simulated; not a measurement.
{"formula": "NbVP", "space_group": "Pnma", "property": "plasma frequency and Fermi velocity", "method": {"name": "r²SCAN", "program": "The DFT code and BoltzTraP2 26.3.1", "known_error": "In our tests on 28 metals, its plasma frequencies missed the measured ones by 13% in the median and were mostly too high, most of all in the magnets Fe and FeSn, at 1.7 and 2.6 times the measured."}, "notes": ["BoltzTraP2 interpolated the bands from 1372 irreducible k-points. The sums over the Fermi surface are at 300 K, without spin–orbit coupling. The plasma frequency is Drude's, unscreened. All electrons are taken to have one mean free path λ, which isn't calculated. Correlations that make electrons heavier are left out."], "caution": "Some of these results are doubtful; see the notes after them.", "structure": {"cell": {"a": 6.39, "b": 3.403, "c": 7.693}, "sites": [["Nb", "4c", 0.0389, 0.25, 0.168], ["V", "4c", 0.1361, 0.25, 0.5573], ["P", "4c", 0.2605, 0.25, 0.8605]], "relaxed_in": "r²SCAN", "starting_structure": "a calculated one from the Materials Project"}, "values": {"plasma_frequency_eV": 4.12, "rms_fermi_velocity_1e5_m_per_s": 3.92, "resistivity_times_mean_free_path_1e-16_ohm_m2": 12.0, "lowest_plasma_frequency_eV": 3.72, "highest_plasma_frequency_eV": 4.62, "resistivity_times_mean_free_path_along_best_axis_1e-16_ohm_m2": 9.57, "resistivity_times_mean_free_path_along_worst_axis_1e-16_ohm_m2": 14.9}, "ground_state": {"method": "r²SCAN", "program": "dft", "energy_above_hull_meV_per_atom": 0, "magnetic_order": "none"}, "notes_on_the_results": {"notes": ["The plasma frequency is 4.62 eV along a, 3.95 along b and 3.72 along c, with a root mean square of 4.12.", "The resistivity times λ is 9.57 × 10⁻¹⁶ Ω m² along a, 12.6 along b and 14.9 along c, with a harmonic mean of 12.0.", "A check of the slopes at some points suggests that the interpolation makes the plasma frequency about 3% too low."]}, "run_times": {"this_property": ["r²SCAN single point with band energies, 7 runs (12 atoms, 270 k-points): from 5 s (bands at 84 k-points) to 55 s (bands at 1,372 k-points) on 16 vCPUs, summing to 2.1 min.", "BoltzTraP2, band interpolation and Boltzmann transport, 4 runs (12 atoms, 8 bands): from 3 s (84 irreducible k-points) to 12 s (1,372 irreducible k-points) on 4 vCPUs (Intel Xeon), summing to 22 s.", "Together these used 36 vCPU-minutes."]}}